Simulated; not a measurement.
{"formula": "Sc3Ni4", "space_group": "R-3", "property": "orbital make-up of the electronic states", "method": {"name": "r²SCAN, with Löwdin's projections of the states", "program": "our DFT code", "known_error": "In our tests on 61 crystals, our DFT code and VASP agreed within 0.05 eV on a centre and 1 point on a share nine times in ten, but another choice of orbitals often changes a share by 10 to 60% of itself, and typically moves a centre by 0.1 eV, or by 0.3 for an early metal's d and 0.7 for a metal's p."}, "notes": ["Our DFT code projects the states on free atoms' orbitals, made orthogonal by Löwdin's method, and our own script averages over energy, so counts and shares are approximate.", "A shell's centre is the mean energy of the middle 80% of its filled states, over all its element's atoms, and its marks are the means around their 10% and 90% points. Its count includes its share of the bonds, so a formally empty shell has one too.", "Energies are from the Fermi level, and states are counted down to −12 eV, or −17 for Sc 3d. A shell may have gaps between its marks, so its centre is a mean and needn't be a level. Weight in a distant band can pull a mark far out, and the centre too.", "Densities of states are of both spins, and are converged to about 5%, except beside narrow peaks and in dips. Those at the Fermi level are averaged over about 0.1 eV, so beside a steep edge they take in its tail.", "The rest of the states lies in shells that aren't named, such as most elements' outer s, or in no orbital, as between the atoms. Most metals' empty p shells aren't projected on, so their neighbours' counts and shares take in part of that weight.", "The d shell of Sc is wide enough to take in part of the neighbours' states, so its weight in the filled states and at the Fermi level can be too high."], "values": {"filled_shells": {"Sc 3d": {"electrons_per_atom": 1.9, "centre_eV": -2.26, "lower_mark_eV": -3.7, "upper_mark_eV": -0.4}, "Ni 3d": {"electrons_per_atom": 8.9, "centre_eV": -1.94, "lower_mark_eV": -3.0, "upper_mark_eV": -1.0}}, "states_at_the_fermi_level_per_eV_per_atom": 0.49, "mean_states_per_eV_per_atom_in_ranges_from_the_fermi_level": {"−1.5 to 0 eV": 1.31, "−0.3 to 0 eV": 0.6, "0 to 0.3 eV": 0.62, "0 to 1.5 eV": 0.72}, "shares_at_the_fermi_level_percent": {"Sc 3d": 40, "Ni 3d": 32, "the rest": 28}, "states_at_the_fermi_level_per_eV_per_atom_of_its_element": {"Sc 3d": 0.46, "Ni 3d": 0.27}}, "structure": {"cell": {"a": 11.803, "c": 5.181}, "sites": [["Sc", "18f", 0.0411, 0.2123, 0.2344], ["Ni", "3a", 0, 0, 0], ["Ni", "3b", 0, 0, 0.5], ["Ni", "18f", 0.052, 0.2688, 0.722]], "relaxed_in": "r²SCAN", "starting_structure": "a calculated one from the Alexandria database"}, "ground_state": {"method": "r²SCAN", "program": "our DFT code", "energy_above_hull_meV_per_atom": 64, "magnetic_order": "none"}, "notes_on_the_results": {"notes": ["Within 1.5 eV of the Fermi level the density of states, per eV and atom and averaged over about 0.1 eV, is highest (2.72) at the lower end of that range. Within 1.5 eV of the Fermi level it is lowest (0.40) at +0.75 eV."]}, "run_times": {"this_property": ["Our DFT code, r²SCAN single point with density of states (14 atoms, 8×8×8 k-mesh, 14×14×14 k-mesh for the density of states): 82 s on 16 vCPUs (AMD EPYC)."]}}